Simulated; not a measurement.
{"formula": "CrNb2Te6", "space_group": "C2/m", "property": "band gap", "method": {"name": "HSE06, without phonons or spin–orbit coupling", "program": "dft", "known_error": "In our tests HSE06 left no gap in two magnets that are measured to have one of about 1 eV or more."}, "notes": ["The calculation keeps the crystal's symmetry, so it could miss a gap that needs orbitals or charges to order, or atoms to pair.", "Spin–orbit coupling, which is left out, can open a gap in a partly filled 4d or 5d shell.", "The remaining notes are on the crystal's structure and ground state.", "r²SCAN+rVV10 can give a metal moments that are too large, or that the real one lacks, and can choose the wrong order."], "caution": "The crystal's structure or ground state is in some doubt; see the notes after the results.", "structure": {"cell": {"a": 14.587, "b": 3.747, "c": 9.273, "beta": 106.91}, "sites": [["Cr", "2a", 0, 0, 0], ["Nb", "4i", 0.3196, 0, 0.6459], ["Te", "4i", 0.0295, 0, 0.3042], ["Te", "4i", 0.3203, 0, 0.3464], ["Te", "4i", 0.3608, 0, 0.9657]], "relaxed_in": "r²SCAN+rVV10", "starting_structure": "a calculated one from the Alexandria database"}, "values": {"band_gap_eV": 0.0}, "ground_state": {"method": "r²SCAN+rVV10", "program": "dft", "energy_above_hull_meV_per_atom": 37, "band_gap_eV": 0.0, "band_gap_with_spin_orbit_eV": 0.0, "magnetic_order": "antiferromagnetic", "kind_of_order_is_decided_in_this_method": false}, "notes_on_the_results": {"notes": ["The remaining notes are on the crystal's structure and ground state.", "The magnetic order is undecided, since the lowest states are too close to rank with confidence."]}, "run_times": {"this_property": ["HSE06 single point with band energies, 2 runs (18 atoms, 48 k-points, bands at 10 k-points, spin-polarised): 2.0 to 2.2 min each on 32 vCPUs (AMD EPYC).", "PBEsol+U single point, 7 runs (18 atoms, 12 k-points, spin-polarised): 14 to 30 s each on 4 vCPUs (AMD EPYC), summing to 2.6 min.", "PBEsol+U search for the lowest filling of the orbitals (18 atoms, 12 k-points, spin-polarised, light settings): 4.1 min on 4 vCPUs (AMD EPYC).", "Together these used 2.7 vCPU-hours."]}}